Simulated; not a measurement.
{"material": "amorphous SiO₂/largely crystalline HfO₂ with an oxide layer of 50% B and 50% Ra", "family": "dipole layers between amorphous silica and largely crystalline hafnia", "design": {"dopant": "Ra", "codopant": "B", "share": 50}, "added_cations_1e14_per_cm2": {"B": 3.63, "Ra": 3.63}, "method": "Learned potentials made this structure. NEP89 quenched the two films, and PET-MAD relaxed them, and then, with every mass set to 25 u, melted the middle of the stack at 5000 K, held it at 3200 K for 4.5 ps, cooled it to 1400 K in 9 ps and then to 100 K, and relaxed it. r²SCAN at 500 eV (PAW, Γ point, dipole correction) then relaxed it for up to 12 steps, towards 0.12 eV/Å. Atoms tagged 0 stayed where the potentials put them, and those tagged 2 moved as one body. The undoped stacks' and crystalline oxides' values were calculated beforehand in the DFT code, with the same PAW files. A threshold shift is the vacuum step of a blank, which is the same stack with a layer of HfO₂, less this stack's.", "check_against_measurements": "This method missed its check: for six elements, differences between mean shifts were 0.32 V off, where 0.25 was allowed and predicting no change gives 0.44. That supports a large change's direction, and not its size. The other quantities are unchecked. No measured shift was compared for B. No measured shift was compared for Ra.", "limits": "There is no silicon channel, gate metal or fixed charge, and the layer was put at the interface by hand. The potentials have no explicit long-range electrostatics. PET-MAD's energies favour large dipoles more than r²SCAN's do, so it probably exaggerates differences between layers. The slab's free faces can set its gap. The melt's height is fixed by an assumed volume for each oxide, which the added thickness mostly repeats.", "note": "This is one small glass. Its step scatters from glass to glass by 0.6 to 1.2 V, depending on the layer, so only the mean of many is a prediction. A state's shares are as the DFT code divides it among the atoms, and another division would give other shares.", "zero_of_the_shifts": "The blank only adds HfO₂ to HfO₂, which should shift nothing, yet its vacuum step lies 0.26 ± 0.05 V from that of the stack with no layer, for an unknown cause. So the zero of these shifts is unsure by about that much, and those from the blank were mostly more negative than the measured ones.", "threshold_shift_of_all_cells_V": {"mean": -0.933, "standard_error": 0.08, "cells": 128, "mean_from_the_stack_with_no_layer": -0.669}, "r2SCAN": {"vacuum_step_hafnia_less_silica_eV": -1.378, "slab_gap_eV": 3.948, "highest_filled_state_shares": {"O": 0.95, "Si": 0.04, "Hf": 0.0, "Ra": 0.01, "B": 0.0}, "lowest_empty_state_shares": {"O": 0.4, "Si": 0.0, "Hf": 0.59, "Ra": 0.0, "B": 0.0}, "threshold_shift_V": -0.181, "largest_force_left_eV_per_angstrom": 0.054, "dopants": {"B": {"effective_coordination_number": 2.96, "oxygen_bond_angstrom": 1.369, "share_of_its_oxygens_on_Si": 0.08, "share_of_its_oxygens_on_Hf": 0.92}, "Ra": {"effective_coordination_number": 6.28, "oxygen_bond_angstrom": 2.849, "share_of_its_oxygens_on_Si": 0.14, "share_of_its_oxygens_on_Hf": 0.93}}, "Si_O_Si_bridges": 46, "oxygens_on_one_Si": 4, "O_O_bonds": 0}, "structure_from_the_learned_potentials": {"cell_angstrom": [10.5, 10.5, 30.0], "elements": "O O Si O O O O Si Si O O Si O O O Si O O Si Si Si O O Si O O O Si O O Si Si O O O O O Si Si O O O Si Si O O Si O O Si O O O O O O O O O Si O Si Si O O O O Si Si O O Si O Hf O Hf O Hf Hf O O Hf Hf O O O O Hf O O O O O O O Hf O Hf O Hf O Hf O O Hf O O Hf O O O Hf O Hf O O O O O Hf O O O Hf O O O O Hf Hf O Hf Hf Hf O O O Hf O O O O O Hf Ra B O O Ra B O B O B Ra O Ra O O O O O", "tags": "011101000101001110010010000011001100010010101110111010100001101011110111112211121121222211222112111112122111222222221111121112121221121222211222111111111111111111", "positions_angstrom": [[2.293, 9.936, 7.474], [7.807, 0.634, 10.394], [5.717, 7.856, 11.73], [2.985, 5.104, 11.211], [10.026, 10.475, 7.679], [9.3, 5.45, 11.936], [7.614, 9.796, 6.371], [3.198, 8.731, 6.88], [0.568, 2.601, 8.947], [5.142, 0.499, 10.746], [9.346, 1.275, 5.582], [2.926, 8.538, 12.672], [1.461, 1.271, 8.955], [9.196, 4.045, 5.714], [5.795, 2.822, 11.721], [6.964, 6.014, 9.89], [6.261, 7.374, 13.216], [6.15, 9.936, 8.526], [1.002, 10.329, 8.374], [8.1, 4.282, 11.833], [3.392, 6.002, 7.756], [3.493, 7.612, 8.033], [7.132, 4.751, 13.056], [0.441, 7.893, 6.08], [5.853, 1.203, 6.564], [0.282, 7.858, 7.721], [1.754, 5.787, 7.823], [6.083, 5.442, 7.022], [8.269, 6.974, 10.063], [6.647, 8.955, 11.03], [0.398, 6.431, 8.532], [9.341, 2.633, 6.503], [7.45, 4.535, 10.35], [3.679, 2.667, 10.235], [2.081, 8.043, 5.808], [0.166, 2.857, 7.405], [4.703, 9.292, 6.398], [2.989, 4.089, 9.948], [6.062, 10.117, 6.91], [10.09, 9.16, 5.498], [7.282, 4.445, 17.951], [6.029, 2.026, 9.025], [3.032, 5.49, 12.771], [9.2, 10.286, 6.274], [0.739, 9.447, 9.733], [1.439, 3.8, 9.58], [0.304, 9.512, 11.284], [9.614, 5.577, 7.936], [10.055, 0.417, 11.648], [5.198, 2.118, 10.444], [9.746, 2.36, 9.824], [6.267, 6.156, 8.465], [4.197, 8.396, 11.702], [4.55, 5.86, 6.555], [1.684, 9.386, 12.132], [10.116, 6.56, 5.568], [7.469, 5.895, 6.248], [5.995, 3.833, 7.026], [8.076, 2.392, 7.483], [6.452, 10.272, 10.095], [3.444, 9.404, 13.964], [9.087, 5.544, 6.359], [9.025, 1.517, 10.988], [3.85, 4.76, 8.726], [9.881, 8.218, 11.724], [2.502, 7.014, 13.068], [5.785, 6.482, 10.896], [9.56, 6.779, 11.031], [6.465, 2.39, 7.508], [8.599, 2.736, 12.021], [0.386, 6.501, 10.114], [6.085, 5.804, 13.716], [4.626, 9.338, 18.488], [8.239, 0.167, 19.817], [4.655, 0.498, 22.492], [8.147, 1.759, 24.071], [9.99, 1.191, 19.975], [0.503, 2.834, 19.409], [4.636, 5.441, 20.21], [6.393, 2.91, 24.5], [6.013, 2.668, 16.47], [5.449, 4.618, 16.948], [9.893, 4.345, 22.969], [7.331, 2.007, 19.432], [4.654, 5.747, 22.487], [9.9, 0.469, 24.445], [1.143, 0.503, 22.488], [4.649, 7.007, 24.068], [5.362, 6.534, 17.732], [4.554, 4.167, 18.696], [9.902, 8.16, 24.498], [8.15, 8.475, 22.685], [4.651, 8.474, 22.68], [1.21, 9.178, 18.828], [0.88, 1.038, 17.471], [4.647, 1.76, 24.071], [2.611, 9.188, 16.182], [7.891, 7.678, 20.617], [6.329, 5.647, 15.297], [7.764, 2.45, 17.37], [0.401, 5.481, 15.993], [1.144, 1.76, 24.07], [10.033, 4.073, 20.708], [1.144, 3.227, 22.678], [1.146, 7.01, 24.065], [6.007, 7.126, 20.538], [8.675, 6.164, 19.667], [1.945, 4.243, 15.604], [6.403, 0.469, 24.443], [4.646, 3.221, 22.676], [2.896, 5.718, 24.43], [9.899, 9.597, 22.972], [8.142, 5.753, 22.488], [2.895, 4.34, 22.966], [8.144, 3.226, 22.68], [1.138, 5.75, 22.485], [8.643, 1.624, 15.736], [6.358, 4.365, 20.811], [8.065, 8.771, 19.014], [0.82, 9.556, 16.948], [2.019, 1.621, 19.96], [2.897, 8.157, 24.496], [2.954, 9.596, 20.893], [4.704, 8.729, 20.322], [9.738, 9.354, 20.878], [6.397, 5.718, 24.444], [6.531, 9.692, 20.836], [6.397, 8.159, 24.502], [3.852, 7.732, 17.522], [6.402, 9.593, 22.974], [8.155, 0.502, 22.49], [1.11, 10.429, 20.382], [8.129, 4.226, 19.786], [6.395, 4.344, 22.971], [9.412, 3.291, 18.302], [9.894, 2.911, 24.498], [2.897, 0.468, 24.438], [8.148, 7.007, 24.072], [2.896, 2.909, 24.496], [3.562, 7.146, 19.632], [2.995, 4.523, 20.851], [1.149, 8.477, 22.674], [9.893, 5.719, 24.44], [2.9, 9.593, 22.971], [0.951, 6.564, 19.957], [1.415, 2.128, 16.876], [9.603, 9.896, 15.933], [3.849, 4.321, 15.823], [4.913, 2.283, 13.955], [3.619, 8.957, 15.233], [2.192, 6.527, 17.118], [8.901, 0.464, 16.374], [1.739, 2.24, 15.558], [0.874, 6.557, 16.647], [4.569, 1.918, 19.978], [2.136, 4.476, 13.642], [7.763, 7.559, 16.647], [0.076, 7.632, 16.901], [1.583, 3.293, 17.642], [4.578, 5.337, 13.291], [4.654, 8.24, 15.693], [8.362, 0.437, 17.7]]}, "structure_after_r2SCAN": {"cell_angstrom": [10.5, 10.5, 30.0], "elements": "O O Si O O O O Si Si O O Si O O O Si O O Si Si Si O O Si O O O Si O O Si Si O O O O O Si Si O O O Si Si O O Si O O Si O O O O O O O O O Si O Si Si O O O O Si Si O O Si O Hf O Hf O Hf Hf O O Hf Hf O O O O Hf O O O O O O O Hf O Hf O Hf O Hf O O Hf O O Hf O O O Hf O Hf O O O O O Hf O O O Hf O O O O Hf Hf O Hf Hf Hf O O O Hf O O O O O Hf Ra B O O Ra B O B O B Ra O Ra O O O O O", "tags": "011101000101001110010010000011001100010010101110111010100001101011110111112211121121222211222112111112122111222222221111121112121221121222211222111111111111111111", "positions_angstrom": [[2.293, 9.936, 7.474], [7.793, 0.629, 10.411], [5.69, 7.854, 11.753], [2.973, 5.115, 11.219], [10.026, 10.475, 7.679], [9.262, 5.453, 11.935], [7.614, 9.796, 6.371], [3.198, 8.731, 6.88], [0.568, 2.601, 8.947], [5.116, 0.493, 10.716], [9.346, 1.275, 5.582], [2.884, 8.51, 12.735], [1.461, 1.271, 8.955], [9.196, 4.045, 5.714], [5.808, 2.785, 11.742], [6.938, 6.02, 9.902], [6.236, 7.355, 13.232], [6.15, 9.936, 8.526], [1.002, 10.329, 8.374], [8.06, 4.275, 11.852], [3.392, 6.002, 7.756], [3.493, 7.612, 8.033], [7.111, 4.742, 13.09], [0.441, 7.893, 6.08], [5.853, 1.203, 6.564], [0.282, 7.858, 7.721], [1.754, 5.787, 7.823], [6.083, 5.442, 7.022], [8.245, 6.976, 10.056], [6.616, 8.956, 11.051], [0.398, 6.431, 8.532], [9.341, 2.633, 6.503], [7.409, 4.54, 10.368], [3.689, 2.683, 10.246], [2.081, 8.043, 5.808], [0.166, 2.857, 7.405], [4.703, 9.292, 6.398], [2.99, 4.094, 9.958], [6.062, 10.117, 6.91], [10.09, 9.16, 5.498], [7.065, 4.512, 18.128], [6.029, 2.026, 9.025], [3.014, 5.452, 12.797], [9.2, 10.286, 6.274], [0.733, 9.448, 9.73], [1.44, 3.797, 9.582], [0.288, 9.502, 11.281], [9.614, 5.577, 7.936], [10.049, 0.414, 11.642], [5.202, 2.114, 10.455], [9.74, 2.343, 9.811], [6.267, 6.156, 8.465], [4.173, 8.397, 11.78], [4.55, 5.86, 6.555], [1.655, 9.337, 12.137], [10.116, 6.56, 5.568], [7.469, 5.895, 6.248], [5.995, 3.833, 7.026], [8.076, 2.392, 7.483], [6.438, 10.27, 10.104], [3.338, 9.405, 14.021], [9.087, 5.544, 6.359], [9.017, 1.518, 10.989], [3.85, 4.76, 8.726], [9.849, 8.218, 11.712], [2.487, 6.973, 13.121], [5.749, 6.5, 10.886], [9.534, 6.776, 11.027], [6.465, 2.39, 7.508], [8.61, 2.746, 12.012], [0.364, 6.498, 10.113], [6.058, 5.787, 13.753], [4.42, 9.478, 18.74], [7.972, 0.187, 19.816], [4.473, 0.439, 22.666], [7.965, 1.701, 24.245], [9.747, 1.1, 20.07], [0.268, 2.757, 19.483], [4.495, 5.454, 20.406], [6.211, 2.852, 24.674], [5.802, 2.835, 16.501], [5.288, 4.787, 17.052], [9.711, 4.287, 23.143], [6.984, 1.906, 19.463], [4.472, 5.689, 22.661], [9.718, 0.41, 24.619], [0.961, 0.444, 22.662], [4.467, 6.948, 24.242], [5.233, 6.746, 17.667], [4.392, 4.341, 18.799], [9.72, 8.102, 24.672], [7.968, 8.417, 22.859], [4.469, 8.416, 22.854], [1.004, 9.226, 18.895], [0.618, 1.122, 17.601], [4.465, 1.701, 24.245], [2.461, 9.357, 16.242], [7.782, 7.772, 20.71], [6.256, 5.692, 15.335], [7.482, 2.523, 17.49], [0.441, 5.617, 15.984], [0.962, 1.702, 24.244], [9.857, 3.996, 20.846], [0.962, 3.168, 22.852], [0.964, 6.952, 24.239], [5.888, 7.136, 20.722], [8.605, 6.22, 19.863], [1.802, 4.228, 15.606], [6.221, 0.411, 24.617], [4.464, 3.163, 22.85], [2.714, 5.659, 24.604], [9.717, 9.539, 23.146], [7.96, 5.694, 22.662], [2.713, 4.282, 23.14], [7.962, 3.167, 22.854], [0.956, 5.692, 22.659], [8.533, 1.845, 15.878], [6.2, 4.328, 20.973], [7.814, 8.798, 19.055], [0.643, 9.618, 17.007], [1.77, 1.561, 20.09], [2.715, 8.099, 24.67], [2.73, 9.52, 21.073], [4.54, 8.73, 20.517], [9.538, 9.231, 21.031], [6.215, 5.659, 24.618], [6.375, 9.69, 20.996], [6.215, 8.101, 24.676], [3.715, 7.93, 17.66], [6.22, 9.534, 23.148], [7.973, 0.444, 22.664], [0.899, 10.362, 20.522], [7.979, 4.344, 19.93], [6.213, 4.286, 23.145], [9.132, 3.29, 18.48], [9.712, 2.853, 24.672], [2.715, 0.41, 24.613], [7.966, 6.949, 24.246], [2.714, 2.851, 24.67], [3.492, 7.163, 19.735], [2.856, 4.508, 21.026], [0.967, 8.419, 22.848], [9.711, 5.66, 24.614], [2.718, 9.535, 23.145], [0.888, 6.534, 20.1], [1.207, 2.173, 16.976], [9.479, 10.096, 15.954], [3.624, 4.565, 15.964], [4.735, 2.421, 14.009], [3.515, 9.152, 15.345], [1.996, 6.838, 17.324], [8.779, 0.645, 16.439], [1.663, 2.203, 15.693], [0.764, 6.73, 16.682], [4.352, 1.972, 20.177], [2.149, 4.38, 13.633], [7.492, 7.92, 16.486], [-0.145, 7.747, 16.795], [1.306, 3.365, 17.708], [4.561, 5.295, 13.309], [4.632, 8.658, 15.9], [8.12, 0.478, 17.7]]}, "run_times": ["melt and quench of 2 cells with the learned potential PET-MAD, 64 runs (162 atoms): 3,363 to 5,382 s each on 4 vCPUs (AMD EPYC).", "r²SCAN relaxation, 128 runs (162 atoms): 277 to 1,927 s each on 16 vCPUs (AMD EPYC, Intel Xeon).", "HSE06 single point, 4 runs (162 atoms): 402 to 919 s each on 16 vCPUs (AMD EPYC, Intel Xeon)."]}